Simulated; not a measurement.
{"formula": "VRh2Pt", "space_group": "P4/mmm", "property": "magnetocrystalline anisotropy and orbital moments", "method": {"name": "r²SCAN with spin–orbit coupling, in the projected form, by second variation, summed by tetrahedra", "program": "dft", "known_error": "On 20 ferromagnetic metals in our tests, given their measured structures and orders, it had the measured easy direction for 16 and the anisotropy constant within a factor of two for 10, but another order can reverse its sign. r²SCAN has no unique form for spins that can tilt. On 60 random magnets with small cells, in the DFT code but with smearing, older PAW data and coarser k-meshes, the spin–orbit part in its multicollinear form, which we trust less, differed from the projected form's by a median of 21%, and had the other sign for 6. In the projected form, second variation came within 10% of self-consistent runs for 56 of the 58 of those that had both."}, "notes": ["With so heavy an element, second variation can be a third off a self-consistent result.", "The anisotropy is for 0 K, and includes the dipolar energy. We haven't tested the orbital moments against measurements.", "The remaining notes are on the crystal's structure and ground state.", "r²SCAN can give a metal moments that are too large, or that the real one lacks, and can choose the wrong order."], "values": {"anisotropy_constant_MJ_per_m3": -1.49, "anisotropy_energy_meV_per_magnetic_atom": -0.51, "easy_plane_at_right_angles_to": "c", "direction_is_clear_of_the_k_point_error": true, "orbital_moments_μB": {"spins along c": {"V": 0.008}, "spins along a": {"V": -0.008}}}, "structure": {"cell": {"a": 3.834, "c": 3.771}, "sites": [["V", "1a", 0, 0, 0], ["Rh", "2e", 0, 0.5, 0.5], ["Pt", "1c", 0.5, 0.5, 0]], "relaxed_in": "r²SCAN", "starting_structure": "a calculated one from the Alexandria database"}, "ground_state": {"method": "r²SCAN", "program": "dft", "energy_above_hull_meV_per_atom": 0, "magnetic_order": "antiferromagnetic"}, "notes_on_the_results": {"notes": ["In the calculated order, spins are opposed in all of the V–V pairs at 3.77 Å and in all at 3.83 Å. The real crystal's pattern can be another.", "Spin–orbit coupling is added to the collinear state by second variation. In r²SCAN the spin moments within atomic spheres are V ±0.98 μB.", "The spins lie in the plane at right angles to c. Along c they cost 0.51 meV per magnetic atom more, so K = −1.49 MJ/m³, to within about 0.07 from the k-points and how they are summed.", "In meV per magnetic atom, the energy along a less that along c is made of −0.48 from spin–orbit coupling in second variation with smearing, −0.04 from removing the smearing and +0.00 from the dipolar fields between the atoms (without a sample's shape). Half the change in each element's spin–orbit energy is V −0.04, Rh +0.13, Pt −0.51. That splits what two elements cause together equally between them, and would add up to the first part if second order were exact.", "Orbital moments are means over a site's atoms, projected on orthogonalised (Löwdin) atomic orbitals, in second variation, and positive where parallel to the atom's spin.", "The dipolar part is summed over the spin density of the run without spin–orbit coupling. It leaves out each atom's field on itself, taking an atom to be all the points that lie nearest to it.", "In its projected form, r²SCAN sees the spin density only along the direction that is being tested, so a tilt of the spins away from that direction has no exchange field.", "The finest k-mesh has 2,744 points. The directions' energies are summed on it by tetrahedra, which have no smearing but converge more slowly with the k-mesh. The density, the spin and orbital moments and the elements' shares have a Gaussian smearing of 0.1 eV. The PAW data and the cutoff, of 627 eV, are the defaults of the DFT code."]}, "run_times": {"this_property": ["r²SCAN single point (8 atoms, 7×7×7 k-mesh, spin-polarised): 17 s on 4 vCPUs (Intel Xeon).", "NumPy and SciPy, dipolar sum over the spin density: 4 s on 4 vCPUs (Intel Xeon).", "r²SCAN single point with force-theorem magnetic anisotropy, continued from the converged state (8 atoms, 7×7×7 k-mesh, 14×14×14 k-mesh for the non-self-consistent bands, spin-polarised): 2.6 min on 4 vCPUs (Intel Xeon).", "Together these used 12 vCPU-minutes."]}}